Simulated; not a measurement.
{"formula": "Y3Ni2Ga4", "space_group": "C2/m", "property": "electric field gradients and quadrupole couplings", "method": {"name": "r²SCAN", "program": "our DFT code", "known_error": "In our tests on 74 crystals, 83 quadrupole couplings of various elements lay typically 10% from the measured ones, and within 25% four times in five, though small ones can be far off."}, "notes": ["The gradients are for atoms at rest. Vzz is the tensor's principal value of largest size. A coupling is the size of eQVzz/h, for the isotope's tabulated quadrupole moment Q (Stone, IAEA, INDC(NDS)-0833, 2021). A site's number counts its element's sites in the structure's order.", "The gradient at Ni is less sure than the known error says. In our repeats of gradients over 0.3 × 10²¹ V/m² that passed our other checks, our DFT code's and VASP's sizes differed by over a quarter at 17 of 48 sites of Ni and 12 of 44 of Ir, against 4% of all others."], "caution": "Some of these results are doubtful; see the notes after them.", "structure": {"cell": {"a": 10.406, "b": 4.245, "c": 8.3, "beta": 111.39}, "sites": [["Y", "2a", 0, 0, 0], ["Y", "4i", 0.3227, 0, 0.3562], ["Ni", "4i", 0.4005, 0, 0.7317], ["Ga", "4i", 0.0308, 0, 0.361], ["Ga", "4i", 0.2668, 0, 0.9195]], "relaxed_in": "r²SCAN", "starting_structure": "a calculated one from the Alexandria database"}, "values": {"sites": {"Y1": {"Vzz_1e21_V_per_m2": -5.23, "asymmetry": 0.2}, "Y2": {"Vzz_1e21_V_per_m2": -3.72, "asymmetry": 0.75}, "Ni": {"Vzz_1e21_V_per_m2": 6.74, "asymmetry": 0.16, "isotope": "61Ni", "quadrupole_coupling_size_MHz": 26.4, "highest_NQR_line_MHz": 13.3}, "Ga1": {"Vzz_1e21_V_per_m2": 8.07, "asymmetry": 0.68, "Vzz_axis": "at 87° to its shortest bond (to Ni)", "isotope": "69Ga", "quadrupole_coupling_size_MHz": 33.4, "highest_NQR_line_MHz": 17.9}, "Ga2": {"Vzz_1e21_V_per_m2": 7.54, "asymmetry": 0.62, "Vzz_axis": "at 90° to its shortest bond (to Ni)", "isotope": "69Ga", "quadrupole_coupling_size_MHz": 31.2, "highest_NQR_line_MHz": 16.6}}}, "ground_state": {"method": "r²SCAN", "program": "our DFT code", "energy_above_hull_meV_per_atom": 26, "magnetic_order": "none"}, "notes_on_the_results": {"notes": ["By Löwdin's projections, Ga1's p orbital along the axis of Vzz holds 0.77 electrons, and the two across it 0.90 each on average; Ga2's p orbital along the axis of Vzz holds 0.73 electrons, and the two across it 0.85 each on average. These counts move charge from anions to cations, so they compare only between sites with like neighbours, and to about 0.03 electron. In our tests an imbalance of under 0.2 electron followed the gradient poorly.", "At Y1, Y2 and Ni, a coarser mesh of k-points may change the gradient by up to a quarter, or by 0.04 × 10²¹ V/m² where it is small."]}, "run_times": {"this_property": ["Our DFT code, r²SCAN single point with electric field gradients, 2 runs (9 atoms): 19 s (1,200 k-points) and 51 s (2,800 k-points) on 16 vCPUs (AMD EPYC).", "Our DFT code, r²SCAN single point (9 atoms, 576 k-points): 23 s on 16 vCPUs (AMD EPYC).", "Together these used 25 vCPU-minutes."]}}